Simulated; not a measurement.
{"formula": "Na4Y3BiS8", "space_group": "R-3m", "property": "effective masses", "method": {"name": "r²SCAN without spin–orbit coupling or phonons, as the bare bands' conductivity masses, averaged over each edge's carriers at 300 K", "program": "The DFT code and BoltzTraP2 26.3.1", "known_error": "Without spin–orbit coupling, masses in compounds of Tl, Pb, Bi, Po or At can be far off, and in our tests on two lead chalcogenides were about four times the measured ones or more."}, "notes": ["A carrier's mass is the harmonic mean over directions.", "The distance to the next band is the least at one k-point, among the states within 0.1 eV of the edge.", "Spin–orbit coupling on its heavy atoms can change the masses markedly.", "The calculated cell is nearly 4 copies of a smaller one. That folds the bands, so the next band can be the same one, brought from another wavevector.", "The remaining notes are on the crystal's structure and ground state.", "Without spin–orbit coupling, the gap in r²SCAN of a compound of Pb, Bi or Po can be far wider than the real one, as it is in PbTe and Bi₂Te₃.", "With spin–orbit coupling a gap in r²SCAN is usually too narrow, so it needn't be nearer the real one than the gap without."], "structure": {"cell": {"a": 7.999, "c": 19.911}, "sites": [["Na", "3a", 0, 0, 0], ["Na", "9e", 0.5, 0, 0], ["Y", "9d", 0.5, 0, 0.5], ["Bi", "3b", 0, 0, 0.5], ["S", "6c", 0, 0, 0.2424], ["S", "18h", 0.1636, 0.8364, 0.0896]], "relaxed_in": "r²SCAN", "starting_structure": "a calculated one from the Alexandria database"}, "values": {"electron_mass_mₑ": 0.74, "electron_masses_by_direction_mₑ": {"in the ab plane": 0.67, "along c": 0.91}, "electron_density_of_states_mass_mₑ": 1.2, "effective_density_of_conduction_states_at_300_K_per_cm3": 3.3e+19, "distance_to_the_next_conduction_band_eV": 0.0, "hole_mass_mₑ": 1.3, "hole_masses_by_direction_mₑ": {"in the ab plane": 0.96, "along c": 4.2}, "hole_density_of_states_mass_mₑ": 5.7, "effective_density_of_valence_states_at_300_K_per_cm3": 3.4e+20, "distance_to_the_next_valence_band_eV": 0.46}, "ground_state": {"method": "r²SCAN", "program": "dft", "energy_above_hull_meV_per_atom": 1, "magnetic_order": "none"}, "notes_on_the_results": {"notes": ["Two bands meet at the conduction bottom, to within 5 meV."]}, "run_times": {"this_property": ["r²SCAN single point with band energies, 2 runs (16 atoms, 3×3×3 k-mesh): 14 s (bands at 1 k-point) and 23 s (bands at 28 k-points) on 4 vCPUs (Intel Xeon).", "r²SCAN single point with band energies, 4 runs (16 atoms, 3×3×3 k-mesh): from 18 s (bands at 259 k-points) to 29 s (bands at 320 k-points) on 16 vCPUs (Intel Xeon), summing to 90 s.", "BoltzTraP2, band interpolation and Boltzmann transport (16 atoms, 7 bands, 426 irreducible k-points): 5 s on 4 vCPUs (AMD EPYC).", "Together these used 27 vCPU-minutes."]}}